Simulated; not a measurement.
{"title": "Surface group's replacement, on amorphous InGaZnO₄ with 6.9 OH per nm²: MeOH replaces a surface OH with OMe, releasing H₂O", "sort": "surface group's replacement", "process": "Steps of this sort occur in a surface's treatment before or during atomic layer deposition. These molecules and this surface are one of many combinations that were calculated for comparison, and need not be a working process.", "equation": "OH* + MeOH → OMe* + H₂O", "notation": "A star marks what is bound to the surface.", "surface": "amorphous InGaZnO₄ with 6.9 OH per nm²", "molecules": ["MeOH, methanol", "H₂O, water"], "series": [{"series": "on several surfaces: MeOH replaces a surface OH with OMe, releasing H₂O", "what_changes": "the surface", "here": "amorphous InGaZnO₄ with 6.9 OH per nm²"}, {"series": "on amorphous InGaZnO₄ with 6.9 OH per nm²: HY replaces a surface OH with Y, releasing H₂O", "what_changes": "the molecule HY", "here": "MeOH"}], "method": {"slab": "The slab was cut from a glass that the learned potential PET-MAD-S 1.6 quenched from the melt, and that r²SCAN+rVV10 relaxed to zero stress. Its lower part is held, and carries three split water molecules. That potential placed the water, and annealed the slab, and r²SCAN+rVV10 then chose among several forms. This is one patch of 1.2 nm² of one glass, whose sites differ from each other and from other patches'. For this record DFT relaxed all but the 49 held atoms of the slab's 105 (Ga₁₂In₁₂Zn₁₂H₁₄O₅₅), in a periodic cell of 10.83 by 10.76 Å at 88° (1.16 nm²) that is 27.5 Å high. Any DFT that went into making the slab beforehand, as for its lattice constants, was done in our DFT code, another plane-wave PAW code.", "dft": "Plane-wave PAW DFT in VASP 6.6.1, with a cutoff of 500 eV, the Γ point alone, Gaussian smearing of 0.01 eV and a dipole correction. Each gas is one molecule in a box, at the same cutoff. The PAW datasets are VASP's C_GW_new, Ga_d, H_GW, In_d, O_GW_new and Zn_GW, whose projectors are applied in real space on slabs. Structures were converged on r²SCAN+rVV10's own forces, to 0.03 eV/Å unless a doubt says otherwise, by our optimiser, in which a learned potential only chooses the next point. Each energy is then a single point from a fresh start, with its total moment held at a whole number. Where a closed shell on a slab had orbitals that polarise easily, or a narrow gap, a start with opposed moments was tried too, and a triplet if that won, if the gap was narrow or, in r²SCAN+rVV10, if one atom had filled and empty levels close together. A molecule with a small gap was tried at other total moments. Other methods began from r²SCAN+rVV10's moments, and on a slab kept an open shell's total. The lowest state is given, and that search can miss a lower one. The values in HSE06-D3(BJ), rev-vdW-DF2 and RPBE are such single points on r²SCAN+rVV10's structures, and not those methods' own minima or saddles. RPBE has no dispersion term, so can put a state that dispersion binds, as it does a large adsorbed molecule, far too high. Short launches in RPBE start each run, seed its spins, and print the charges of r²SCAN+rVV10's orbitals, which they then hold still. Their energies and forces, of which VASP can warn, aren't used.", "search": "Paths were searched with the potential PET-MAD (PET-MAD-S 1.6, learned from r²SCAN without spin), with D3(BJ) added. From 6 choices of reacting atoms it relaxed 195 poses with the bonds half made, tried to climb from 32 of them to saddles, and drove the bonds from 20 other starts, and found 30 paths, repeats included. The choices were of these sorts: in place of an OH bonded to one Ga, with the molecule's hydrogen going straight to the OH; in place of an OH bonded to one Ga, with the molecule's proton passed on by an OH bonded to one Ga; at a Ga atom bonded to four O, beside an OH bonded to one Ga, with the molecule's hydrogen going straight to the OH; at a Zn atom bonded to four O, beside an OH bonded to one Ga, with the molecule's hydrogen going straight to the OH. A second learned potential made 172 further searches for saddles and relaxed 200 poses of the adsorbed gas. 7 of the lowest paths were then tried in DFT. The record gives one that runs downhill from the gas if there is one, and otherwise the lowest, preferring those without side reactions. Each saddle has a negative curvature in DFT, and was followed down on both sides. A lower path, or another reaction altogether, may exist. Any barrier between the gas and the path's start wasn't searched for in DFT.", "zero_point_terms": "They are harmonic, from the vibrations of 15 atoms at and around the reacting bonds, with all the others held. Each is for r²SCAN+rVV10's own states, and needn't suit a method whose value is between others. DFT's are from central differences of 0.03 Å, which soften the turning of an X–H, so that a free H₂'s or HF's reads up to about 200i cm⁻¹. "}, "known_errors": ["This sort of step hasn't been checked against measurements. Where 17 of our saddles' energies from the gas were set against experiments, mostly for small molecules on silicon and metals, r²SCAN+rVV10 was off by 0.38 eV on average (70% of their mean size), and too low in 16. On the same structures the error was 0.30 eV (55%) in rev-vdW-DF2, 0.28 eV (51%) in RPBE. These checks, and any counts of repeated searches, are from calculations in our DFT code, another code. On our DFT code's structures for 81 cases, VASP's barriers and energies differed from that code's by a mean 0.016 eV in r²SCAN+rVV10 (1.4% of their mean size), by 0.009 eV or less in HSE06-D3(BJ) and RPBE (under 1%), and by 0.031 eV in rev-vdW-DF2 (3%). In the 38 quickest of 64 cases that were repeated whole, r²SCAN+rVV10's values differed by a median 0.013 eV (1%). But three of those searches ended with another path or site, and had values up to fourfold, or 1.5 eV, apart.", "In 97 random steps of this kind, searched with one potential, a second search with twice the tries found a path more than 0.1 eV lower, or one with no barrier, in 16, where barriers averaged 0.9 eV. Three slower ones hadn't ended, and neither search can find a mechanism that wasn't among its routes.", "In our DFT code, a finer k-mesh moved barriers and reaction energies by under 0.01 eV on average (under 1%), and by 0.17 eV at most.", "Energies are electronic ones, extrapolated to no smearing, with no zero-point, thermal or entropy terms and no spin–orbit coupling. They hold for this slab and coverage, and the slab's size wasn't varied for this case."], "doubts": ["Some of these results are doubtful; see the notes after them."], "reacting_bonds": {"site_and_mechanism": "in place of an OH bonded to one Ga, with the molecule's proton passed on by an OH bonded to one Ga", "bonds_to_form": ["Ga81–O107", "H111–O97", "H98–O66"], "bonds_to_break": ["O107–H111", "O97–H98"], "bonds_free_to_break_or_stay": ["Ga81–O66"]}, "outcome": "One saddle was found on the path. The path's largest rise is from the adsorbed complex to the products apart.", "values": [{"quantity": "barrier", "definition": "The energy of the saddle less that of the adsorbed complex. The path itself starts 0.38 eV above the latter, and no barrier between those two was calculated.", "eV": {"r²SCAN+rVV10": 0.64, "HSE06-D3(BJ)": 0.77, "rev-vdW-DF2": 0.66, "RPBE": 0.87}, "agreement": "The slab's 3 methods with dispersion span 0.13 eV, or 20% of r²SCAN+rVV10's value.", "zero_point_term_to_add_eV": {"r²SCAN+rVV10": -0.04}}, {"quantity": "saddle's energy from the gas", "definition": "The energy of the saddle less that of the reactants apart. It's negative where the saddle lies below the gas's level.", "eV": {"r²SCAN+rVV10": -0.41, "HSE06-D3(BJ)": -0.12, "rev-vdW-DF2": -0.23, "RPBE": 0.69}, "agreement": "The slab's 3 methods with dispersion agree on the sign, and span 0.29 eV, or 71% of r²SCAN+rVV10's value. RPBE, without dispersion, has the opposite sign to r²SCAN+rVV10.", "zero_point_term_to_add_eV": {"r²SCAN+rVV10": 0.02}}, {"quantity": "reverse barrier", "definition": "The energy of the saddle less that of the path's end.", "eV": {"r²SCAN+rVV10": 0.4, "HSE06-D3(BJ)": 0.47, "rev-vdW-DF2": 0.4, "RPBE": 0.52}, "agreement": "The slab's 3 methods with dispersion span 0.07 eV, or 17% of r²SCAN+rVV10's value.", "zero_point_term_to_add_eV": {"r²SCAN+rVV10": -0.05}}, {"quantity": "largest rise", "definition": "Each method's own largest rise from one state to a later one, between the reactants and the products, among the states that it calculated. In r²SCAN+rVV10 it's from the adsorbed complex to the products apart.", "eV": {"r²SCAN+rVV10": 1.08, "HSE06-D3(BJ)": 0.92, "rev-vdW-DF2": 0.96, "RPBE": 0.87}, "agreement": "The slab's 3 methods with dispersion span 0.16 eV, or 15% of r²SCAN+rVV10's value.", "zero_point_term_to_add_eV": {"r²SCAN+rVV10": -0.11}}, {"quantity": "adsorption energy", "definition": "The energy of the adsorbed complex less that of the reactants apart. It's negative where the gas binds, before it reacts. Places near the reacting sites were searched, and DFT also began from the lowest pose of a separate search over the whole face.", "eV": {"r²SCAN+rVV10": -1.05, "HSE06-D3(BJ)": -0.9, "rev-vdW-DF2": -0.89, "RPBE": -0.19}, "agreement": "The slab's 3 methods with dispersion agree on the sign, and span 0.16 eV, or 15% of r²SCAN+rVV10's value. RPBE, without dispersion, has the same sign as r²SCAN+rVV10.", "zero_point_term_to_add_eV": {"r²SCAN+rVV10": 0.06}}, {"quantity": "reaction energy", "definition": "The energy of the products apart less that of the reactants apart. It's negative where the step releases energy. The surface after was relaxed from this path's end, and may not be in its lowest form.", "eV": {"r²SCAN+rVV10": 0.04, "HSE06-D3(BJ)": 0.02, "rev-vdW-DF2": 0.07, "RPBE": 0.27}, "agreement": "The slab's 3 methods with dispersion agree on the sign, and span 0.05 eV. RPBE, without dispersion, has the same sign as r²SCAN+rVV10.", "zero_point_term_to_add_eV": {"r²SCAN+rVV10": -0.05}}, {"quantity": "reaction energy to the lowest product found", "definition": "The same equation's energy, to the lowest product of a separate search over sites and conformers, which a learned potential proposed and DFT relaxed. No path to that product was calculated. This case's series take this value. Its route or site, before it relaxed: in place of an OH bonded to one Ga, with the molecule's hydrogen going straight to the OH. In it Ga83 is bonded to O107, O67, O71 and O78; O107 is bonded to C106 and Ga83.", "eV": {"r²SCAN+rVV10": -0.04, "HSE06-D3(BJ)": -0.05, "rev-vdW-DF2": -0.05, "RPBE": 0.16}, "agreement": "The slab's 3 methods with dispersion agree on the sign, and span 0.01 eV. RPBE, without dispersion, has the opposite sign to r²SCAN+rVV10."}, {"quantity": "reaction energy before anything leaves", "definition": "The energy of the path's end less that of the reactants apart.", "eV": {"r²SCAN+rVV10": -0.82, "HSE06-D3(BJ)": -0.6, "rev-vdW-DF2": -0.63, "RPBE": 0.16}, "agreement": "The slab's 3 methods with dispersion agree on the sign, and span 0.22 eV, or 27% of r²SCAN+rVV10's value. RPBE, without dispersion, has the opposite sign to r²SCAN+rVV10.", "zero_point_term_to_add_eV": {"r²SCAN+rVV10": 0.07}}, {"quantity": "desorption energy of what leaves", "definition": "The energy of the products apart less that of the path's end. It includes the surface's relaxation afterwards, and no barrier to it was searched for.", "eV": {"r²SCAN+rVV10": 0.85, "HSE06-D3(BJ)": 0.62, "rev-vdW-DF2": 0.69, "RPBE": 0.1}, "agreement": "The slab's 3 methods with dispersion agree on the sign, and span 0.23 eV, or 27% of r²SCAN+rVV10's value. RPBE, without dispersion, has the same sign as r²SCAN+rVV10.", "zero_point_term_to_add_eV": {"r²SCAN+rVV10": -0.12}}], "rate_constants": {"about": "log₁₀ of rates in s⁻¹ over one saddle at one site, by harmonic transition-state theory. Each takes its method's energies, and r²SCAN+rVV10's quantum vibrations of the atoms that the zero-point terms cover, with those under 50 cm⁻¹ raised to that. The spread is that of the methods with dispersion. It isn't the whole error, since tunnelling, other paths, anharmonic motion and the other atoms' entropy are left out. None is given where a barrier is too low for the theory, or from a molecule that the method binds by under 3kT. They haven't been checked against measurements, and aren't rates of growth or etching.", "tables": [{"of": "From the gas over the saddle. It's for a free site and an ideal gas at 1 Torr, and holds while adsorbed molecules mostly desorb again. None is given where they would mostly fill the site. The products lie above this saddle, so the whole step can be far slower.", "rates": [{"celsius": 100, "log10_per_second": {"r²SCAN+rVV10": null, "HSE06-D3(BJ)": 1.7, "rev-vdW-DF2": 3.2, "RPBE": -9.2}}, {"celsius": 200, "log10_per_second": {"r²SCAN+rVV10": 4.4, "HSE06-D3(BJ)": 1.3, "rev-vdW-DF2": 2.5, "RPBE": -7.3}, "spread_in_decades": 3.1}, {"celsius": 300, "log10_per_second": {"r²SCAN+rVV10": 3.6, "HSE06-D3(BJ)": 1.1, "rev-vdW-DF2": 2.0, "RPBE": -6.0}, "spread_in_decades": 2.5}, {"celsius": 400, "log10_per_second": {"r²SCAN+rVV10": 3.1, "HSE06-D3(BJ)": 0.9, "rev-vdW-DF2": 1.7, "RPBE": -5.1}, "spread_in_decades": 2.2}]}, {"of": "From the adsorbed complex over the saddle. The molecule can desorb instead, so this doesn't rank gases by how readily they react. The products lie above this saddle, so the whole step can be far slower.", "rates": [{"celsius": 100, "log10_per_second": {"r²SCAN+rVV10": 3.8, "HSE06-D3(BJ)": 2.0, "rev-vdW-DF2": 3.5, "RPBE": 0.7}, "spread_in_decades": 1.8}, {"celsius": 200, "log10_per_second": {"r²SCAN+rVV10": 5.4, "HSE06-D3(BJ)": 4.0, "rev-vdW-DF2": 5.2, "RPBE": 2.9}, "spread_in_decades": 1.4}, {"celsius": 300, "log10_per_second": {"r²SCAN+rVV10": 6.5, "HSE06-D3(BJ)": 5.3, "rev-vdW-DF2": 6.2, "RPBE": null}, "spread_in_decades": 1.2}, {"celsius": 400, "log10_per_second": {"r²SCAN+rVV10": 7.2, "HSE06-D3(BJ)": 6.1, "rev-vdW-DF2": 7.0, "RPBE": null}, "spread_in_decades": 1.1}]}, {"of": "Backwards from the path's end over the saddle. The molecule can desorb instead, so this doesn't rank gases by how readily they react.", "rates": [{"celsius": 100, "log10_per_second": {"r²SCAN+rVV10": 7.2, "HSE06-D3(BJ)": 6.2, "rev-vdW-DF2": 7.2, "RPBE": null}, "spread_in_decades": 1.0}, {"celsius": 200, "log10_per_second": {"r²SCAN+rVV10": 8.1, "HSE06-D3(BJ)": 7.3, "rev-vdW-DF2": 8.1, "RPBE": null}, "spread_in_decades": 0.8}, {"celsius": 300, "log10_per_second": {"r²SCAN+rVV10": 8.7, "HSE06-D3(BJ)": 8.1, "rev-vdW-DF2": 8.7, "RPBE": null}, "spread_in_decades": 0.6}, {"celsius": 400, "log10_per_second": {"r²SCAN+rVV10": 9.1, "HSE06-D3(BJ)": 8.6, "rev-vdW-DF2": 9.1, "RPBE": null}, "spread_in_decades": 0.5}]}]}, "notes": ["Where two minima follow each other on the path, the saddle between them wasn't located. They can differ in conformation or in bonding.", "HSE06-D3(BJ)'s exact exchange is on VASP's coarser grid (PRECFOCK = Fast). "], "states": {"about": "All of these are r²SCAN+rVV10's, unless a key names another method. An atom's number is its place in the cell, and a bonded neighbour is any atom within about 1.3 times the sum of the covalent radii, which at a saddle can be a mere contact. Energies count from the surface before the step, with any arriving gas far away. An imaginary wavenumber is from DFT's curvature along a direction that the optimiser's model gave, so its size is roughly a lower limit. Stiff vibrations are the harmonic ones above 1300 cm⁻¹, of the atoms around the reacting bonds alone. A slab's gap and edges are those of the whole thin slab at its k-points, surface states and underside included, so they aren't the material's own. Where a molecule has no bound empty level, its LUMO is a state of its box. The dipole is the whole cell's, and is positive where its positive end is on top. Bader's charges are from VASP's smooth valence density, in basins that critic2 found, and in tests lay up to 0.23 e from those of our DFT code (about 6% of Si's, and 10% of H's). ", "in_order": [{"state": "the surface before the step", "is": "a minimum", "lengths_Å": {"H98–O66": 3.92, "O97–H98": 0.96, "Ga81–O66": 1.79}, "stiff_vibrations_per_cm": [3694, 3821], "bonded_neighbours_Å": {"O66": "H102 0.97, Ga81 1.79", "Ga81": "O66 1.79, O79 1.86, O67 1.87, O69 1.91", "O97": "H98 0.96, Ga83 1.82", "H98": "O97 0.96"}, "bader_charges_e": {"O66": -1.27, "Ga81": 1.87, "O97": -1.32, "H98": 0.66}, "gap_eV": {"r²SCAN+rVV10": 1.87, "HSE06-D3(BJ)": 3.01}, "band_edges_from_the_vacuum_eV": {"r²SCAN+rVV10": {"highest_filled": -5.86, "lowest_empty": -3.99}, "HSE06-D3(BJ)": {"highest_filled": -6.69, "lowest_empty": -3.68}}, "dipole_e_Å": -0.34}, {"state": "the arriving gas", "is": "a molecule of CH₄O", "lengths_Å": {"O107–H111": 0.96}, "stiff_vibrations_per_cm": [1370, 1464, 1486, 1502, 2982, 3036, 3113, 3803], "bonded_neighbours_Å": {"O107": "H111 0.96, C106 1.42", "H111": "O107 0.96"}, "bader_charges_e": {"O107": -1.17, "H111": 0.61}, "homo_lumo_gap_eV": {"r²SCAN+rVV10": 6.37, "HSE06-D3(BJ)": 7.05}}, {"state": "the adsorbed complex", "is": "a minimum off the path, the lowest that was found with the gas whole, which may lie at another site", "energy_eV": -1.05, "lengths_Å": {"O107–H111": 1.0, "O107–Ga70": 2.14, "H111–O66": 1.62}, "bonded_neighbours_Å": {"O66": "H102 0.96, Ga81 1.82", "Ga70": "O79 1.86, O77 1.90, O74 1.91, O56 1.96, O107 2.14", "O107": "H111 1.00, C106 1.43, Ga70 2.14", "H111": "O107 1.00"}, "bader_charges_e": {"O66": -1.3, "Ga70": 1.94, "O107": -1.24, "H111": 0.69, "sum over the atoms from the gas": 0.02}, "gap_eV": {"r²SCAN+rVV10": 1.82, "HSE06-D3(BJ)": 2.95}, "dipole_e_Å": -0.12, "other_bonds_since_the_reactants": "Ga70–O107 formed"}, {"state": "the path's start", "is": "a minimum", "energy_eV": -0.67, "lengths_Å": {"Ga81–O107": 2.27, "H111–O97": 1.65, "H98–O66": 2.33, "O107–H111": 1.0, "O97–H98": 0.97, "Ga81–O66": 1.83}}, {"state": "intermediate 1", "is": "a minimum", "energy_eV": -0.61, "lengths_Å": {"Ga81–O107": 2.08, "H111–O97": 1.61, "H98–O66": 2.13, "O107–H111": 1.01, "O97–H98": 0.98, "Ga81–O66": 1.86}}, {"state": "the saddle", "is": "a saddle", "energy_eV": -0.41, "lengths_Å": {"Ga81–O107": 1.92, "H111–O97": 1.08, "H98–O66": 1.61, "O107–H111": 1.41, "O97–H98": 1.04, "Ga81–O66": 1.92}, "angles_deg": {"H111–O107–Ga81": 101, "O66–Ga81–O107": 87, "O107–H111–O97": 154, "H98–O97–H111": 92, "O97–H98–O66": 152, "Ga81–O66–H98": 96}, "bonded_neighbours_Å": {"O66": "H102 0.97, Ga81 1.92", "Ga81": "O79 1.90, O66 1.92, O107 1.92, O67 1.93, O69 2.00", "O97": "H98 1.04, H111 1.08, Ga83 1.92", "H98": "O97 1.04", "O107": "C106 1.41, Ga81 1.92", "H111": "O97 1.08"}, "bader_charges_e": {"O66": -1.31, "Ga81": 1.94, "O97": -1.31, "H98": 0.67, "O107": -1.23, "H111": 0.66}, "gap_eV": {"r²SCAN+rVV10": 1.86, "HSE06-D3(BJ)": 2.99}, "dipole_e_Å": -0.26}, {"state": "the path's end", "is": "a minimum", "energy_eV": -0.82, "lengths_Å": {"Ga81–O107": 1.83, "H111–O97": 0.98, "H98–O66": 0.97, "O107–H111": 1.92, "O97–H98": 2.37, "Ga81–O66": 2.17}, "bonded_neighbours_Å": {"O66": "H98 0.97, H102 0.99, Ga81 2.17", "Ga81": "O107 1.83, O79 1.88, O67 1.89, O69 1.96, O66 2.17", "O97": "H111 0.98, Ga83 1.82", "H98": "O66 0.97", "O107": "C106 1.42, Ga81 1.83", "H111": "O97 0.98"}, "bader_charges_e": {"O66": -1.34, "Ga81": 1.92, "O97": -1.3, "H98": 0.67, "O107": -1.21, "H111": 0.64}, "gap_eV": {"r²SCAN+rVV10": 1.83, "HSE06-D3(BJ)": 2.97}, "dipole_e_Å": -0.41}, {"state": "the surface after the step", "is": "a minimum", "lengths_Å": {"Ga81–O107": 1.8, "H111–O97": 0.97, "O107–H111": 2.07}, "stiff_vibrations_per_cm": [1462, 1486, 1489, 2953, 3008, 3052, 3652], "bonded_neighbours_Å": {"Ga81": "O107 1.80, O79 1.85, O67 1.85, O69 1.90", "O97": "H111 0.97, Ga83 1.80", "O107": "C106 1.42, Ga81 1.80", "H111": "O97 0.97"}, "bader_charges_e": {"Ga81": 1.87, "O97": -1.29, "O107": -1.2, "H111": 0.64}, "gap_eV": {"r²SCAN+rVV10": 1.9, "HSE06-D3(BJ)": 3.04}, "band_edges_from_the_vacuum_eV": {"r²SCAN+rVV10": {"highest_filled": -5.84, "lowest_empty": -3.94}, "HSE06-D3(BJ)": {"highest_filled": -6.67, "lowest_empty": -3.63}}, "dipole_e_Å": -0.3}, {"state": "the leaving gas", "is": "a molecule of H₂O", "lengths_Å": {"H98–O66": 0.96}, "stiff_vibrations_per_cm": [1637, 3782, 3886], "bonded_neighbours_Å": {"O66": "H102 0.96, H98 0.96", "H98": "O66 0.96"}, "bader_charges_e": {"O66": -1.24, "H98": 0.61}, "homo_lumo_gap_eV": {"r²SCAN+rVV10": 7.2, "HSE06-D3(BJ)": 7.96}}]}, "structures": {"about": "Positions in Å of the reacting groups and the atoms that hold them, with the vacuum along +z. The slab is periodic in its plane, so two bonded atoms may be printed a cell apart. The minima and saddles are r²SCAN+rVV10's.", "the path's start": "O66 6.78 5.88 17.11; O67 8.39 7.92 15.39; O69 10.29 6.67 16.98; O79 9.11 4.96 15.56; Ga81 8.43 6.45 16.56; Ga83 7.02 9.16 15.55; O97 6.06 8.87 17.10; H98 5.74 7.96 17.01; H102 6.55 5.08 16.62; C106 8.10 7.29 19.58; O107 8.16 7.91 18.29; H108 7.87 8.04 20.35; H109 7.35 6.50 19.60; H110 9.09 6.87 19.78; H111 7.28 8.32 18.05", "the saddle": "O66 6.47 6.03 16.27; O67 8.43 7.89 15.28; O69 10.28 6.67 16.93; O79 9.08 4.88 15.70; Ga81 8.34 6.42 16.53; Ga83 7.08 9.11 15.50; O97 6.08 8.46 17.01; H98 5.94 7.50 16.64; H102 6.36 5.81 15.33; C106 8.63 7.44 19.34; O107 7.83 7.27 18.18; H108 8.28 8.32 19.90; H109 8.53 6.57 20.00; H110 9.68 7.56 19.08; H111 6.81 8.13 17.73", "the path's end": "O66 6.41 5.81 15.91; O67 8.38 7.87 15.40; O69 10.30 6.67 16.95; O79 9.08 4.87 15.70; Ga81 8.40 6.39 16.57; Ga83 7.00 9.12 15.61; O97 5.91 8.77 17.02; H98 5.86 6.59 16.10; H102 6.50 5.75 14.93; C106 8.30 6.89 19.35; O107 7.56 6.75 18.16; H108 7.76 7.56 20.03; H109 8.40 5.92 19.87; H110 9.30 7.29 19.19; H111 6.39 8.19 17.65"}, "notes_on_the_results": {"doubts": ["In the adsorbed complex, from which the barrier counts, the gas is bonded to Ga70 and not to the reacting site. It binds there by 1.05 eV in r²SCAN+rVV10, so much of that value may be its release, and not the reaction's own barrier."]}, "run_times": ["search for the step's paths with the learned potential PET-MAD and D3(BJ) (111 atoms): 5,831 s on 16 vCPUs (AMD EPYC).", "first guesses at the step's saddles with the learned potential PET-MAD and D3(BJ) (111 atoms): 568 s on 16 vCPUs (AMD EPYC).", "searches for saddles and their ends with a learned potential, and not DFT, 3 runs (111 atoms): 27 to 222 s each on one shared H100.", "turning groups about their bonds, with no energies: 4 s on 4 vCPUs (AMD EPYC).", "relaxations with a learned potential, and not DFT, 2 runs (108 to 111 atoms): 22 to 45 s each on one shared H100.", "checks of the proposed structures with the learned potential PET-MAD and D3(BJ), 2 runs (111 atoms): 38 to 458 s each on 8 vCPUs (AMD EPYC, Intel Xeon).", "r²SCAN+rVV10 relaxation in VASP, with the learned potential PET-MAD choosing the steps, 11 runs (105 to 111 atoms): 822 to 1,929 s each on 32 vCPUs (AMD EPYC, Intel Xeon).", "r²SCAN+rVV10 single point in VASP, after a rough start in RPBE, 15 runs (105 to 111 atoms): 527 to 1,290 s each on 32 vCPUs (AMD EPYC, Intel Xeon).", "r²SCAN+rVV10 relaxation of a molecule in VASP, with the learned potential PET-MAD choosing the steps, 2 runs (3 to 6 atoms): 104 to 160 s each on 8 vCPUs (AMD EPYC, Intel Xeon).", "r²SCAN+rVV10 single point of a molecule in VASP, after a rough start in RPBE, 2 runs (3 to 6 atoms): 90 to 111 s each on 8 vCPUs (AMD EPYC, Intel Xeon).", "r²SCAN+rVV10 search for saddles and their ends in VASP, with the learned potential PET-MAD choosing the steps (111 atoms): 46,900 s on 32 vCPUs (AMD EPYC).", "search for the lowest product with the learned potential PET-MAD and D3(BJ) (111 atoms): 442 s on 16 vCPUs (AMD EPYC).", "rev-vdW-DF2 single point in VASP, after a rough start in RPBE, 6 runs (105 to 111 atoms): 629 to 880 s each on 16 vCPUs (AMD EPYC, Intel Xeon).", "RPBE single point in VASP, after a rough start in RPBE, 6 runs (105 to 111 atoms): 398 to 589 s each on 16 vCPUs (AMD EPYC, Intel Xeon).", "HSE06-D3(BJ) single point in VASP, after a rough start in RPBE, 6 runs (105 to 111 atoms): 858 to 1,970 s each on 32 vCPUs (AMD EPYC, Intel Xeon).", "rev-vdW-DF2 single point of a molecule in VASP, after a rough start in RPBE, 2 runs (3 to 6 atoms): 35 to 44 s each on 8 vCPUs (AMD EPYC, Intel Xeon).", "RPBE single point of a molecule in VASP, after a rough start in RPBE, 2 runs (3 to 6 atoms): 21 to 26 s each on 8 vCPUs (AMD EPYC).", "HSE06-D3(BJ) single point of a molecule in VASP, after a rough start in RPBE, 2 runs (3 to 6 atoms): 26 to 29 s each on 8 vCPUs (AMD EPYC, Intel Xeon).", "r²SCAN+rVV10 force constants by finite differences in VASP, 5 runs (105 to 111 atoms): 5,085 to 15,236 s each on 32 vCPUs (AMD EPYC, Intel Xeon).", "r²SCAN+rVV10 force constants by finite differences in VASP, 2 runs (3 to 6 atoms): 423 to 867 s each on 8 vCPUs (AMD EPYC)."]}